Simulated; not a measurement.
{"film": "amorphous InGaZnO₄ (cooled at 3 K/ps)", "defect": "one N in place of an O", "series": "N atoms in place of O in amorphous InGaZnO₄ (cooled at 3 K/ps), from site to site", "method": "Plane-wave PAW DFT in our DFT code, at the one k-point (¼, ¼, ¼) and at the film's own fixed lattice. r²SCAN found the structures, with the middle of a smooth cutoff at 330 eV in the searches and then at 540 eV. HSE06, DD-PBE0 and HISS are single points at those structures, at 510 eV. DD-PBE0 has 1/ε∞ = 0.275 of exact exchange, by the film's calculated ε∞, and HISS is a double range-separated hybrid. An even number of electrons was relaxed without spin, and then tested for a lower magnetic state in r²SCAN, but not in the hybrids. \"HSE06, relaxed\" is no single point, but has each structure converged again in HSE06. At each charge DFT relaxed starting structures about the site. Where a first round of those gave a form of the wanted sort, with an even number of electrons, a learned potential proposed more. The lowest form of that sort was taken, which needn't be the lowest in the cell. Where hops were searched, it then settled, step by step, into any lower minimum that it reaches with its charge kept, either over less than 0.2 eV or, if that minimum is no hop away, by a way no higher than its lowest hop. The film wasn't annealed about it. At −1 it's the ion N³⁻ at the chosen O's site, or within 2.5 Å of it. At 0 that N has one hole, and at +1 it's bonded to a neighbouring O, wherever the two then lie. A lone N with two holes, or one that is bonded to several O, wasn't searched. A single hole counts as trapped if two atoms have at least 0.45 of its spin in r²SCAN, by Hirshfeld's moments. r²SCAN tends to spread a hole, and to distort the film too little about it. It may find none where a hybrid would, and the hybrids' single points may bind one too weakly. That, or a missed form, would make the correlation energy U too low. A formation energy has the Fermi level at the same method's conduction edge, counts N from ½N₂ and O from ½O₂ at rest, and has Kumagai and Oba's correction for a charge's images. A level (q/q′) is the Fermi level at which those charges' lowest forms tie. Unless they say otherwise, levels are counted from the same method's conduction edge in the perfect cell, with its atoms at rest, so a positive one is in the band. The valence edge is that cell's highest filled level, and a level under it means that the holes would rather be in the band. Two charges' forms may lie at different places, and what is calculated from both then includes the energy of that move. The edges are from a 2×2×2 mesh through Γ. Electrons that spread over more than a quarter of the atoms are the band's, and give no value. Atoms' charges and spins, lengths and harmonic wavenumbers are r²SCAN's, the last with all but the defect's own atoms held. A free energy adds the ideal gases, those atoms' modes and an O₂'s spin states, less the chosen O's three modes for each O of the film that those atoms include or replace, and no other change in the film's vibrations or edges. To see whether the glass itself had relaxed, each of r²SCAN's forms was undone and relaxed, which can miss a gain. A form one hop away wasn't, and may include one. It's the end of a hop that was recorded, and others may end lower. In, Ga and Zn count as bonded to O, F or N within 2.65, 2.35 and 2.5 Å, and to Cl within 0.35 more. Two anions are bonded within 2.1 Å, or 2.3 with Cl. A metal's count of O leaves out an added O₂. Its bond to O is broken or made if it passes that length by 0.15 Å on both sides. Coordinates are in Å from the middle of the defect's anions, or from the O that has most of a lone hole, as are a form's distances to the chosen site and to other forms. The film's change leaves out any atom that is added or taken out, with its bonds.", "film's_making": "The film is modelled by 8 cubic, periodic and stoichiometric cells of 168 atoms, with no surface and no hydrogen of their own. A learned potential cooled each from a melt, at 3 K/ps from 1,900 to 700 K, at no pressure. r²SCAN relaxed the cells to zero pressure, though a cube keeps a shear stress of about 1 GPa, and aged them: it put a vacancy (neutral, and +2) or a proton at each O, or a hydride beside each metal atom, relaxed, undid that and relaxed again, and kept any form that was over 0.04 eV lower with no O–O or metal–metal bond. A wider search can still find lower ones. A sputtered or ALD film isn't made so, and its structure may differ.", "known_errors": "At 30 sites of ten such defects in three compositions, r²SCAN's search was repeated with up to twice the starts and other random shakes. Of their 55 forms, 51 kept their energy within 0.05 eV. The other four differed by 0.3 to 0.5 eV (20 to 35% of r²SCAN's mean gap), two each way, so a search can miss a lower form. In cells four times as large, relaxed again in r²SCAN at the lower cutoff and with no new search, 55 formation energies moved by 0.13 eV, and 39 levels by 0.12 (root mean squares; both about 9% of that gap). Those of charged added O, of two holes and of two trapped electrons moved by up to 0.5. At the same structures, 16 r²SCAN levels differed in VASP by 0.04 eV, and 47 formation energies by 0.08 (root mean squares; 3 and 6% of that gap). From each method's conduction edge, 27 two-electron levels of added O, and of N, F or Cl in an O's place, lay on average 0.60 eV higher in r²SCAN than in the RPA with G₀W₀'s edge, and 0.42 higher in HSE06 (20 and 14% of G₀W₀'s gap). DD-PBE0's and HISS's differed from the RPA's by 2 and 4% of it (root mean squares).", "lab_check": "No energy or level of this defect in an amorphous film was compared with a measurement, so those and their trends with composition are unchecked. In crystals, the enthalpies of making Zn₃N₂, GaN and InN from their metals' oxides and N₂, with O₂ given off, were compared with measured ones, at 298 K and with r²SCAN's harmonic modes. HSE06's were 8% too low (0.39 eV for each N; a root mean square), which misses our bar of 0.2 eV, DD-PBE0's 8%, r²SCAN's 6% and HISS's 3%. HSE06's changes between metals were off by 22% of the measured changes, within our bar of 50%. In crystalline ZnO, the (0/−1) level's depth under the conduction edge was compared with a measured optical threshold. HSE06's was 45% too shallow (0.95 eV), which misses our bar of 0.3 eV, r²SCAN's 72%, DD-PBE0's 30% and HISS's 27%, though a threshold can overstate a level's depth. There HSE06 puts most of the neutral form's hole on N, as is observed. The level's change between oxides is unchecked. HSE06's gap of amorphous InGaZnO₄ is 21% under measured ones, and DD-PBE0's and HISS's are 8 to 9% over.", "cell": {"atoms": "In24 Ga24 Zn24 O96", "side_Å": 12.95, "film's_density_g/cm³": 5.88}, "site": "cell 2, site 92 (In2Zn), an O that was chosen at random, apart from its cell's others", "that_O_in_the_perfect_film": {"its_metals_(and_how_many_O_each_has)": "Zn at 1.99 Å (4 O), In at 2.03 Å (4 O), In at 2.05 Å (6 O)", "Bader_charge_e": -1.27, "electron's_potential_energy_over_the_mean_at_O_eV": 0.47, "atoms_within_3.5_Å_of_it_xyz": "O 0.00 0.00 0.00; Zn -0.22 1.97 0.23; In 0.20 -0.74 -1.88; In -1.12 -0.53 1.63; O 0.11 1.66 2.16; O 1.20 1.09 -2.21; O -2.45 -1.74 0.43; Ga 2.47 1.50 -0.95; O -2.74 0.89 1.15; O 3.15 0.18 0.25; O 0.40 -1.04 3.00; O 1.97 -1.80 -1.78; O -1.73 2.71 -0.75; O 1.59 2.93 -0.07; Zn 1.48 0.58 2.95; Ga 3.00 -1.65 -0.29"}, "cell's_gap_eV": {"r²SCAN": 1.56, "HSE06": 2.73, "DD-PBE0": 3.67, "HISS": 3.66, "HSE06, relaxed": 2.78}, "calculated_static_permittivity_in_the_correction": 12.8, "charges": [{"charge": "+1", "starting_structures": "33", "it_is": "N bonded to an O", "bonds": ["O–N at 1.517 Å"], "its_anions": [{"atom": "O", "its_metals_(and_how_many_O_each_has)": "Ga at 1.90 Å (4 O), Ga at 2.07 Å (5 O)", "Bader_charge_e": -0.93}, {"atom": "N", "its_metals_(and_how_many_O_each_has)": "In at 2.04 Å (4 O), In at 2.08 Å (3 O)", "Bader_charge_e": -0.87}], "from_the_chosen_site_Å": 2.23, "film's_change": {"furthest_move": "O by 0.77 Å", "move_over_0.5_Å": "1 O", "bonds_broken": "1 Zn–O", "bonds_made": "1 Ga–O and 1 Zn–O"}, "atoms_within_3.5_Å_xyz": "O -0.71 -0.26 -0.06; N 0.71 0.26 0.06; Ga -0.39 -2.01 0.58; In 0.67 1.22 1.85; Ga -1.93 1.42 -0.12; In 1.73 0.51 -1.73; O 1.17 -2.47 -0.22; O -1.03 2.37 1.22; O -1.79 1.22 -1.92; Zn -1.24 -0.53 -2.67; O -0.30 -1.89 2.41; O 0.61 -0.22 -3.25", "its_own_atoms'_wavenumbers_cm⁻¹": [794, 753, 567, 285, 261, 207], "highest_filled_Kohn–Sham_level,_where_it's_over_the_valence_edge_and_lies_at_the_defect,_from_the_conduction_edge_eV": {"r²SCAN": -0.89, "HSE06": -1.86, "DD-PBE0": -2.78, "HISS": -2.75, "HSE06, relaxed": -1.82}, "formation_energy_eV": {"r²SCAN": 5.67, "HSE06": 5.76, "DD-PBE0": 6.2, "HISS": 6.42, "HSE06, relaxed": 5.78}, "of_which_the_images'_correction_in_r²SCAN_eV": 0.12, "to_add_for_a_free_energy_eV": {"against": "1 bar of N₂ and 0.2 bar of O₂"}}, {"charge": "0", "starting_structures": "8, of which 1 shared their charge with a band, or had no bond to hold it", "its_anions": [{"atom": "N", "its_metals_(and_how_many_O_each_has)": "Zn at 1.99 Å (3 O), In at 2.09 Å (3 O), In at 2.10 Å (4 O)", "Bader_charge_e": -1.09, "spin": 0.82}], "atoms_with_at_least_0.1_of_the_hole's_spin": [{"atom": "N", "its_metals_(and_how_many_O_each_has)": "Zn at 1.99 Å (3 O), In at 2.09 Å (3 O), In at 2.10 Å (4 O)", "Bader_charge_e": -1.09, "spin": 0.82, "is_the_defect's_own_atom": true}], "from_the_chosen_site_Å": 0.16, "film's_change": {"furthest_move": "In by 0.25 Å"}, "atoms_within_3.5_Å_xyz": "N 0.00 0.00 0.00; Zn -0.08 1.97 0.29; In 0.40 -0.76 -1.90; In -1.06 -0.73 1.66; O 1.41 1.09 -2.23; O 0.39 1.82 2.18; O -2.54 0.89 1.20; O -2.48 -1.75 0.42; Ga 2.64 1.55 -0.97; O 0.54 -1.00 3.02; O -1.56 2.75 -0.72; O 3.28 0.21 0.25; O 2.16 -1.82 -1.78; Zn 1.62 0.62 2.97; O 1.76 2.97 -0.09; Ga -3.47 -0.20 -0.02", "formation_energy_eV": {"r²SCAN": 4.6, "HSE06": 4.64, "DD-PBE0": 4.64, "HISS": 4.73, "HSE06, relaxed": 4.63}}, {"charge": "−1", "starting_structures": "32", "it_is": "a nitride ion", "its_anions": [{"atom": "N", "its_metals_(and_how_many_O_each_has)": "Ga at 1.95 Å (3 O), Zn at 2.08 Å (3 O), In at 2.11 Å (4 O), In at 2.12 Å (3 O)", "Bader_charge_e": -1.54}], "from_the_chosen_site_Å": 0.39, "film's_change": {"furthest_move": "Ga by 1.15 Å", "move_over_0.5_Å": "2 Ga", "bonds_broken": "2 Ga–O", "bonds_made": "2 Ga–O"}, "atoms_within_3.5_Å_xyz": "N 0.00 0.00 0.00; Ga 1.72 -0.92 -0.05; Zn -0.37 2.04 0.15; In -1.38 -0.51 1.51; In -0.16 -0.38 -2.07; O 0.90 1.46 -2.28; O 1.70 -1.38 -1.84; O 0.02 2.03 2.07; O 2.92 0.57 0.13; O 0.13 -0.78 3.01; Ga 2.25 1.86 -1.10; O -2.84 -1.53 0.30; O -2.86 1.11 1.05; Zn 1.22 0.84 2.92; O 2.12 -2.28 1.08", "its_own_atoms'_wavenumbers_cm⁻¹": [689, 518, 436], "highest_filled_Kohn–Sham_level,_where_it's_over_the_valence_edge_and_lies_at_the_defect,_from_the_conduction_edge_eV": {"r²SCAN": -1.24, "HSE06": -2.2, "DD-PBE0": -3.11, "HISS": -3.01, "HSE06, relaxed": -2.26}, "formation_energy_eV": {"r²SCAN": 4.02, "HSE06": 3.8, "DD-PBE0": 3.45, "HISS": 3.79, "HSE06, relaxed": 3.76}, "of_which_the_images'_correction_in_r²SCAN_eV": 0.1, "to_add_for_a_free_energy_eV": {"against": "1 bar of N₂ and 0.2 bar of O₂", "100 °C": -0.04}}], "between_the_charges'_forms_in_r²SCAN_Å": {"+1 and 0": 2.1, "+1 and −1": 2.3, "0 and −1": 0.5}, "levels_from_the_conduction_edge_eV": {"(+1/−1)": {"r²SCAN": -0.83, "HSE06": -0.98, "DD-PBE0": -1.37, "HISS": -1.31, "HSE06, relaxed": -1.01}, "(+1/0)": {"r²SCAN": -1.07, "HSE06": -1.12, "DD-PBE0": -1.55, "HISS": -1.69, "HSE06, relaxed": -1.15}, "(0/−1)": {"r²SCAN": -0.59, "HSE06": -0.84, "DD-PBE0": -1.2, "HISS": -0.94, "HSE06, relaxed": -0.87}}, "those_levels_over_the_valence_edge_eV": {"(+1/−1)": {"r²SCAN": 0.73, "HSE06": 1.75, "DD-PBE0": 2.3, "HISS": 2.35, "HSE06, relaxed": 1.77}, "(+1/0)": {"r²SCAN": 0.49, "HSE06": 1.61, "DD-PBE0": 2.12, "HISS": 1.97, "HSE06, relaxed": 1.63}, "(0/−1)": {"r²SCAN": 0.97, "HSE06": 1.89, "DD-PBE0": 2.48, "HISS": 2.72, "HSE06, relaxed": 1.91}}, "correlation_energy_U,_the_second_electron's_level_less_the_first's_eV": {"r²SCAN": 0.48, "HSE06": 0.28, "DD-PBE0": 0.36, "HISS": 0.75, "HSE06, relaxed": 0.28}, "stablest_of_these_charges_at_the_conduction_edge,_before_any_hop": {"r²SCAN": "−1", "HSE06": "−1", "DD-PBE0": "−1", "HISS": "−1", "HSE06, relaxed": "−1"}, "those_methods_agree_on_it": true, "formation_energy_of_this_site's_bare_vacancy,_before_any_settling_elsewhere,_by_charge_eV": {"+2": {"r²SCAN": 3.29, "HSE06": 3.62, "DD-PBE0": 4.47, "HISS": 4.76, "HSE06, relaxed": 3.67}, "0": {"r²SCAN": 2.86, "HSE06": 2.74, "DD-PBE0": 2.82, "HISS": 3.3, "HSE06, relaxed": 2.74}}, "energy_of_filling_it_from_½N₂,_with_electrons_at_the_conduction_edge_eV": {"from charge 0 to −1": {"r²SCAN": 1.15, "HSE06": 1.06, "DD-PBE0": 0.63, "HISS": 0.49, "HSE06, relaxed": 1.02}, "from charge +2 to −1": {"r²SCAN": 0.72, "HSE06": 0.18, "DD-PBE0": -1.02, "HISS": -0.98, "HSE06, relaxed": 0.09}}, "note_on_the_runs": "A run of rough relaxations has up to four, with the time of all and the steps of the longest.", "run_times": ["rough r²SCAN relaxations of a search, in our DFT code, 36 runs (168 atoms): 78 to 1,450 s each on 4 vCPUs (AMD EPYC, Intel Xeon).", "relaxations with a learned potential, and not DFT, 2 runs (168 atoms): 5 to 7 s each on one shared H100.", "r²SCAN relaxation and single point, in our DFT code, 5 runs (168 atoms): 150 to 424 s each on 8 vCPUs (AMD EPYC, Intel Xeon).", "single points in HSE06, DD-PBE0, HISS, with the search for lower states, in our DFT code, 3 runs (168 atoms): 45 to 95 s each on one H100.", "HSE06 relaxation and single point, in our DFT code, 3 runs (168 atoms): 31 to 52 s each on one H100.", "r²SCAN force constants by finite differences, in our DFT code, 3 runs (168 atoms): 221 to 369 s each on 8 vCPUs (AMD EPYC).", "the molecule N₂ in each method, with its modes, in our DFT code (2 atoms): 189 s on 8 vCPUs (AMD EPYC).", "the molecule O₂ in each method, in our DFT code (2 atoms): 256 s on 8 vCPUs (AMD EPYC).", "rough r²SCAN relaxations of a search, in our DFT code (168 atoms): 53 s on 8 vCPUs (AMD EPYC).", "single points in HSE06, DD-PBE0, HISS, with the search for lower states, in our DFT code (168 atoms): 37 s on one H200.", "HSE06 relaxation and single point, in our DFT code (168 atoms): 25 s on one H200.", "single points in r²SCAN, HSE06, DD-PBE0, HISS, with the search for lower states, in our DFT code (168 atoms): 119 s on one H200.", "single points in HSE06, with the search for lower states, in our DFT code (168 atoms): 41 s on one H200."]}